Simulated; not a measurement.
{"formula": "NdB4", "space_group": "P4/mbm", "property": "relaxed structure and ground state", "method": {"name": "rev-vdW-DF2", "program": "VASP 6.6.1", "in_general": "The crystal is relaxed with density functional theory in VASP, a plane-wave PAW code, using rev-vdW-DF2, a nonlocal van der Waals functional, with spin. DFT starts from a learned potential's guess (PET-MAD or PET-OMat) where that lies near the starting structure, and from the starting structure too where the guess goes far. A few collinear magnetic orders are tried wherever a moment survives, and the relaxation keeps the starting symmetry unless such an order lowers it. All this is at 0 K, for perfectly ordered crystals, without zero-point energy, spin–orbit coupling or a Hubbard U. VASP gives the energies, forces and stresses, and our own optimiser moves the atoms and the cell, with the stress corrected for the finite cutoff.", "caveats": ["Holding 4f in the core can leave false steps in formation energy against La and Lu, which keep it in the valence. We haven't measured them in rev-vdW-DF2. A frozen 4f shell overstates the lanthanides' contraction. In our r²SCAN tests against measured cells, insulators' volumes were typically 2% too large with Pr or Nd and 1 to 2% too small with Dy to Tm, against 0.5% too large with Y, La or Lu.", "Our PAW files hold the 4f electrons of Nd in the core, as those of a trivalent ion, so its 4f moments and levels are left out unless a method treats that shell by name."]}, "notes": ["Nd is calculated as trivalent, with its 4f electrons held in the core, so their moment and levels are left out.", "Holding 4f in the core can leave false steps in formation energy against La and Lu, which keep it in the valence. We haven't measured them in rev-vdW-DF2. A frozen 4f shell overstates the lanthanides' contraction. In our r²SCAN tests against measured cells, insulators' volumes were typically 2% too large with Pr or Nd and 1 to 2% too small with Dy to Tm, against 0.5% too large with Y, La or Lu."], "values": {"volume_Å3_per_atom": 10.7, "density_g_per_cm3": 5.82, "formation_energy_eV_per_atom": -0.593, "band_gap_eV": 0.0, "magnetic_order_without_4f_moments": "none"}, "structure": {"cell": {"a": 7.219, "c": 4.108}, "sites": [["Nd", "4g", 0.183, 0.683, 0], ["B", "4e", 0, 0, 0.2046], ["B", "4h", 0.412, 0.912, 0.5], ["B", "8j", 0.0389, 0.1746, 0.5]], "relaxed_in": "rev-vdW-DF2", "starting_structure": "a measured one from the Crystallography Open Database", "before_relaxation": {"space_group": "P4/mbm", "cell": {"a": 7.178, "c": 4.1}, "sites": [["Nd", "4g", 0.1831, 0.6831, 0], ["B", "4e", 0, 0, 0.2053], ["B", "4h", 0.4114, 0.9114, 0.5], ["B", "8j", 0.0392, 0.1749, 0.5]]}}, "measured": ["Measured at an unlisted temperature: a = 7.178 Å and c = 4.100 Å (Journal of Alloys and Compounds 316, 4, 2001; COD 1511491). The relaxed volume is 1.3% larger. In the measured cell, the relaxed fractional coordinates put every atom within 0.01 Å of its measured place."], "notes_on_the_results": {"notes": ["Relaxed NdB₄: space group P4/mbm, 20 atoms in the primitive cell, 10.70 Å³ per atom, 5.82 g/cm³", "Neighbours: Nd has 18 B at 2.77 to 3.11 Å and 5 Nd at 3.74 Å. B1 has 5 B (1 at 1.68 and 4 at 1.77 Å) and 4 Nd at 2.77 Å. B2 has 3 B (2 at 1.75 and 1 at 1.80 Å) and 6 Nd (4 at 2.92 and 2 at 3.11 Å). B3 has 5 B (1 at 1.75, 2 at 1.77 and 2 at 1.83 Å) and 4 Nd (2 at 2.80 and 2 at 2.87 Å).", "Formation energy: −0.593 eV per atom, from double hcp Nd (space group P6_3/mmc) and α-rhombohedral B (space group R-3m).", "Magnetism: no moments survive from a start with parallel spins. Nd's 4f moment is left out, since its 4f electrons are held in the core.", "Band gap (rev-vdW-DF2): none, so it is a metal. Its electrons could fill whole bands, but these overlap the next by at least 0.85 eV. The density of states at the Fermi level, averaged over about 0.1 eV, is 0.09 per eV per atom."]}, "run_times": {"this_calculation": ["The learned potential PET-OMat, first guess at the structure, which DFT may not use (20 atoms): 8 s on 4 vCPUs (AMD EPYC).", "VASP, rev-vdW-DF2 single point, 2 runs (20 atoms): 30 s (24 k-points, spin-polarised, light settings) and 64 s (216 k-points) on 32 vCPUs (Intel Xeon).", "The learned potential PET-OMat, finite-difference Hessian to precondition DFT's relaxation, 2 runs (20 atoms): 10 s each on 4 vCPUs (Intel Xeon).", "VASP, rev-vdW-DF2 relaxation, 2 runs (20 atoms, 3 steps): 1.9 min (80 k-points) and 2.5 min (216 k-points) on 32 vCPUs.", "VASP, rev-vdW-DF2 single point with band energies (20 atoms, 216 k-points, bands at 77 k-points): 1.8 min on 32 vCPUs (AMD EPYC).", "Together these used 4.2 vCPU-hours."]}}